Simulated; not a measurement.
{"formula": "V4MnRu5", "space_group": "P4/mmm", "property": "magnetocrystalline anisotropy and orbital moments", "method": {"name": "r²SCAN with spin–orbit coupling, in the projected form, by second variation, summed by tetrahedra", "program": "dft", "known_error": "On 20 ferromagnetic metals in our tests, given their measured structures and orders, it had the measured easy direction for 16 and the anisotropy constant within a factor of two for 10, but another order can reverse its sign. r²SCAN has no unique form for spins that can tilt. On 60 random magnets with small cells, in the DFT code but with smearing, older PAW data and coarser k-meshes, the spin–orbit part in its multicollinear form, which we trust less, differed from the projected form's by a median of 21%, and had the other sign for 6. In the projected form, second variation came within 10% of self-consistent runs for 56 of the 58 of those that had both."}, "notes": ["The anisotropy is for 0 K, and includes the dipolar energy. We haven't tested the orbital moments against measurements.", "An element's sites are numbered as they come in the structure.", "The remaining notes are on the crystal's structure and ground state.", "r²SCAN can give a metal moments that are too large, or that the real one lacks, and can choose the wrong order."], "values": {"anisotropy_constant_MJ_per_m3": -0.52, "anisotropy_energy_meV_per_magnetic_atom": -0.15, "easy_plane_at_right_angles_to": "c", "direction_is_clear_of_the_k_point_error": true, "field_that_turns_it_out_of_the_plane_T": 2.6, "spin_magnetisation_T": 0.52, "orbital_moments_μB": {"spins along c": {"V1": -0.009, "Mn": 0.016, "Ru1": 0.008, "Ru2": -0.011, "Ru3": 0.01}, "spins along a": {"V1": -0.004, "Mn": 0.019, "Ru1": 0.008, "Ru2": -0.01, "Ru3": 0.01}}}, "structure": {"cell": {"a": 2.998, "c": 15.02}, "sites": [["V", "2g", 0, 0, 0.1968], ["V", "2g", 0, 0, 0.3994], ["Mn", "1a", 0, 0, 0], ["Ru", "1d", 0.5, 0.5, 0.5], ["Ru", "2h", 0.5, 0.5, 0.1079], ["Ru", "2h", 0.5, 0.5, 0.3028]], "relaxed_in": "r²SCAN", "starting_structure": "a calculated one from the Alexandria database"}, "ground_state": {"method": "r²SCAN", "program": "dft", "energy_above_hull_meV_per_atom": 13, "magnetic_order": "ferromagnetic"}, "notes_on_the_results": {"notes": ["Spin–orbit coupling is added to the collinear state by second variation. In r²SCAN the spin moments within atomic spheres are V1 0.47, V2 0.62, Mn 3.88, Ru1 −0.08, Ru2 0.07, Ru3 −0.17 μB. The magnetic atoms are taken to be those of V2 and Mn.", "The spins lie in the plane at right angles to c. Along c they cost 0.147 meV per magnetic atom more, so K = −0.52 MJ/m³, to within about 0.03 from the k-points and how they are summed.", "In meV per magnetic atom, the energy along a less that along c is made of −0.086 from spin–orbit coupling in second variation with smearing, −0.017 from removing the smearing and −0.044 from the dipolar fields between the atoms (without a sample's shape). Half the change in each element's spin–orbit energy is V +0.009, Mn −0.008, Ru −0.083. That splits what two elements cause together equally between them, and would add up to the first part if second order were exact.", "Orbital moments are means over a site's atoms, projected on orthogonalised (Löwdin) atomic orbitals, in second variation, and positive where parallel to the atom's spin.", "As a magnet it has no easy axis, and so no magnetic hardness.", "The dipolar part is summed over the spin density of the run without spin–orbit coupling. It leaves out each atom's field on itself, taking an atom to be all the points that lie nearest to it.", "In its projected form, r²SCAN sees the spin density only along the direction that is being tested, so a tilt of the spins away from that direction has no exchange field.", "The finest k-mesh has 4,056 points. The directions' energies are summed on it by tetrahedra, which have no smearing but converge more slowly with the k-mesh. The density, the spin and orbital moments and the elements' shares have a Gaussian smearing of 0.1 eV. The PAW data and the cutoff, of 528 eV, are the defaults of the DFT code."]}, "run_times": {"this_property": ["r²SCAN single point (10 atoms, 507 k-points, spin-polarised): 39 s on 4 vCPUs (Intel Xeon).", "NumPy and SciPy, dipolar sum over the spin density: 7 s on 4 vCPUs (Intel Xeon).", "r²SCAN single point with force-theorem magnetic anisotropy, continued from the converged state (10 atoms, 507 k-points, 4,056-point k-mesh for the non-self-consistent bands, spin-polarised): 9.9 min on 4 vCPUs (Intel Xeon).", "Together these used 43 vCPU-minutes."]}}